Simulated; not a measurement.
{"formula": "BP", "space_group": "F-43m", "property": "the optical frequencies, with the atoms that move in each", "method": {"name": "lattice dynamics at Γ, starting from the crystal as relaxed in r²SCAN+D4", "program": "our DFT code", "run_in": "r²SCAN+D4", "as_run": ["Our DFT code calculated the vibrations at Γ from displacements in r²SCAN+D4, for the relaxed crystal."], "in_general": "The harmonic frequencies at the zone centre of the primitive cell are calculated in the ground state's own method and magnetic order, for a metal or an insulator. They leave out the longitudinal shift, anharmonicity and the rest of the zone, so they can't show that a crystal is stable. Against 15 or more crystals' measurements, r²SCAN's and HSE06's highest frequency was typically 2 or 3% off, more if soft. Our DFT code gives the force constants, or VASP the forces on displaced atoms, from which our own scripts take them. The scripts impose the crystal's symmetry and the acoustic sum rule, and find the modes."}, "notes": ["Our DFT code calculated the vibrations at Γ from displacements in r²SCAN+D4, for the relaxed crystal."], "structure": {"cell": {"a": 4.521}, "sites": [["B", "4a", 0, 0, 0], ["P", "4c", 0.25, 0.25, 0.25]], "relaxed_in": "r²SCAN+D4", "starting_structure": "a measured one from the Crystallography Open Database"}, "values": {"lowest_optical_vibration_at_Γ_in_cm⁻¹": 828, "highest_vibration_at_Γ_without_the_longitudinal_shift_in_cm⁻¹": 828}, "notes_on_the_results": {"notes": ["Optical vibrations at Γ in cm⁻¹: 828 (×3). Its kinetic energy is 74% B and 26% P. In a polar crystal these are the transverse frequencies.", "Each element's frequency in cm⁻¹, if one of its atoms moved in every primitive cell, all in step, with the other atoms held, as a root mean square over sites and directions: B 713 and P 421. That leaves out the forces between an atom and its own copies, the nearest 3.2 Å away, so an atom that moved alone could be far faster. The root mean square of all the frequencies at Γ, with the three acoustic ones as zero, is 585 cm⁻¹."]}, "run_times": {"this_calculation": ["Our DFT code, r²SCAN+D4 finite-difference Γ-point phonons with their ground state (2 atoms, 7×7×7 k-mesh): 3 s on 4 vCPUs (Intel Xeon)."]}}